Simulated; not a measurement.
{"formula": "BiAm3Sn4O14", "space_group": "R-3m", "property": "effective masses", "method": {"name": "r²SCAN without spin–orbit coupling or phonons, as the bare bands' conductivity masses, averaged over each edge's carriers at 300 K", "program": "The DFT code and BoltzTraP2 26.3.1"}, "notes": ["A carrier's mass is the harmonic mean over directions.", "The distance to the next band is the least at one k-point, among the states within 0.1 eV of the edge.", "A density-of-states mass is that of one band with both spins which would hold as many carriers.", "The moments are held in their order, which a real crystal may have lost at 300 K. Another order, even of nearly the same energy, can halve or double a heavy mass.", "In reality an actinide's 5f bands are much changed by spin–orbit coupling and by correlation, which are left out, so the figures for any edge that is made of them are only a rough guide.", "Coordinates of k are in the reciprocal axes of the conventional cell.", "The remaining notes are on the crystal's structure and ground state.", "Nearly all the compounds of Am from which the hull is built are copies of like elements' compounds, so a missing competing phase is likelier than usual.", "A partly filled 5f shell has several states in r²SCAN, and a calculation can end in one that is up to 0.1 eV per atom above the lowest, with another gap and another ranking of the magnetic orders. In our tests against measurement, r²SCAN bound trivalent americium too weakly, by about 0.8 eV for each Am atom, and tetravalent by 0.4. So it can make americium divalent where it really isn't.", "The ground state's moments on americium are the spins alone, without the orbital moments that spin–orbit coupling brings. In trivalent americium, the usual kind, the orbital moment cancels the spin, so americium may really have no moment.", "r²SCAN puts the filled 5f levels of americium too high and the empty ones too low, so the real gap may be much wider than r²SCAN's, as it was by 1.5 to 2 eV in our tests of three dioxides.", "r²SCAN can choose the wrong magnetic order, or give one to a crystal that really has none."], "caution": "Some of these results are doubtful; see the notes after them.", "structure": {"cell": {"a": 7.49, "c": 18.314}, "sites": [["Bi", "3a", 0, 0, 0], ["Am", "9d", 0.5, 0, 0.5], ["Sn", "3b", 0, 0, 0.5], ["Sn", "9e", 0.5, 0, 0], ["O", "6c", 0, 0, 0.1263], ["O", "18h", 0.1379, 0.8621, 0.6943], ["O", "18h", 0.1389, 0.8611, 0.4445]], "relaxed_in": "r²SCAN", "starting_structure": "a guess, made by putting other elements into another crystal's structure, with its cell estimated from like compounds, by learned potentials and a fit to DFT's volumes"}, "values": {"electron_mass_mₑ": 6.8, "electron_masses_by_direction_mₑ": {"in the ab plane": 10, "along c": 4.1}, "electron_density_of_states_mass_mₑ": 4.7, "effective_density_of_conduction_states_at_300_K_per_cm3": 2.6e+20, "conduction_bottom_at": "Γ", "distance_to_the_next_conduction_band_of_its_spin_eV": 0.06, "distance_to_the_conduction_bottom_of_the_other_spin_eV": 1.08, "hole_mass_mₑ": 4.8, "hole_masses_by_direction_mₑ": {"in the ab plane": 3.6, "along c": 13}, "hole_density_of_states_mass_mₑ": 4.5, "effective_density_of_valence_states_at_300_K_per_cm3": 2.4e+20, "valence_top_at": "zone-boundary point k = (0, 0, 1.5)", "distance_to_the_next_valence_band_of_its_spin_eV": 0.0, "distance_to_the_valence_top_of_the_other_spin_eV": 2.27}, "ground_state": {"method": "r²SCAN", "program": "dft", "energy_above_hull_meV_per_atom": 6, "magnetic_order": "ferromagnetic", "kind_of_order_is_decided_in_this_method": false}, "notes_on_the_results": {"notes": ["Two bands of one spin meet at the valence top, to within 5 meV.", "The gap of these bands, 0.49 eV, is well under HSE06's, 2.98, so their edges may be other states than the real ones, or have other shapes.", "The remaining notes are on the crystal's structure and ground state.", "The magnetic order is undecided, since the lowest states are too close to rank with confidence.", "The gap depends on the order: in r²SCAN and on the same k-points, another state, with opposed spins and no net moment, has a gap that is 0.12 eV wider."], "on_the_method": {"known_error": "We have no test on magnets or on bands as narrow as its electrons' and holes', whose masses depend strongly on the functional, and whose real carriers often hop as small polarons."}}, "run_times": {"this_property": ["r²SCAN single point with band energies, 4 runs (22 atoms, 128 k-points, spin-polarised): from 38 s (bands at 32 k-points) to 3.3 min (bands at 320 k-points) on 16 vCPUs (Intel Xeon), summing to 8.9 min.", "BoltzTraP2, band interpolation and Boltzmann transport (22 atoms, 8 bands, 189 irreducible k-points): 4 s on 4 vCPUs (Intel Xeon).", "Together these used 2.4 vCPU-hours."]}}